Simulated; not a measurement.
{"material": "amorphous W₆₀Zr₂₆Ta₁₄", "nominal_atomic_percent": {"Ta": 14.0, "W": 60.0, "Zr": 26.0}, "how_its_cells_were_made": "The learned potential PET-MAD-S 1.6 cooled 6 melts of about 100 atoms (starting temperature 2800 to 3200 K) at 22 to 25 K/ps, with its pressure corrected to DFT's, to 45% of their starting temperature, and then to 300 K in a few ps. VASP, in r²SCAN at one k-point, without spin, then relaxed each glass's atoms and volume at 0 K. So fast a quench leaves more disorder than a real glass has, and the composition may really crystallise or unmix.", "cell": "Number 5 of 6. One cell's values scatter about the glass's.", "atoms_in_the_cell": {"Ta": 14, "W": 60, "Zr": 26}, "structure": {"method": "A learned potential's quench, relaxed in r²SCAN by VASP.", "cubic_cell_side_angstrom": 12.261, "positions_angstrom": {"Ta": [[2.79, 0.53, 10.86], [6.51, 7.55, 4.56], [5.74, 5.07, 2.72], [9.06, 1.62, 7.77], [2.23, 5.94, 5.6], [10.05, 2.77, 10.83], [8.38, 1.42, 0.45], [10.3, 6.8, 8.24], [3.16, 3.94, 3.87], [11.0, 1.03, 0.63], [8.38, 6.06, 2.31], [7.15, 0.09, 5.49], [11.81, 12.17, 3.2], [9.02, 11.35, 2.8]], "W": [[3.08, 6.4, 8.09], [6.43, 10.17, 3.3], [10.01, 4.28, 6.49], [0.67, 5.12, 7.68], [3.74, 9.13, 8.34], [3.16, 10.69, 6.12], [9.14, 7.09, 4.92], [3.07, 4.7, 1.3], [1.08, 5.61, 3.09], [12.04, 7.91, 11.41], [4.53, 1.97, 8.87], [9.29, 8.98, 9.94], [8.54, 10.94, 7.75], [5.27, 5.25, 12.03], [5.79, 10.13, 6.49], [3.92, 8.04, 5.83], [1.78, 8.21, 9.9], [11.56, 9.85, 9.32], [8.55, 8.71, 2.54], [1.22, 0.17, 0.84], [7.38, 10.57, 0.52], [1.24, 10.31, 11.46], [4.58, 0.91, 6.47], [4.53, 11.89, 4.16], [11.16, 12.2, 7.88], [5.03, 5.36, 5.71], [5.64, 7.42, 7.73], [9.96, 11.91, 5.45], [9.03, 4.36, 8.93], [10.47, 9.32, 6.96], [1.65, 10.85, 8.81], [4.2, 11.67, 8.64], [7.66, 4.81, 4.8], [10.44, 3.87, 1.15], [2.06, 11.62, 3.43], [8.04, 8.33, 7.42], [2.17, 3.23, 9.14], [3.77, 10.1, 10.86], [8.24, 8.22, 12.21], [0.63, 3.78, 5.43], [7.94, 3.33, 2.59], [11.72, 2.76, 8.05], [3.98, 9.29, 3.56], [6.65, 0.37, 8.32], [8.61, 2.3, 5.08], [4.09, 2.99, 11.28], [11.48, 1.74, 5.56], [7.59, 5.73, 7.18], [0.34, 5.44, 0.62], [10.42, 4.29, 3.85], [6.79, 3.02, 7.02], [3.36, 3.5, 6.7], [2.33, 1.43, 4.96], [1.77, 1.11, 7.64], [8.36, 9.75, 5.15], [1.61, 8.22, 4.09], [9.9, 1.67, 2.95], [7.87, 4.49, 0.1], [3.76, 6.67, 3.36], [5.9, 2.92, 0.89]], "Zr": [[7.14, 2.73, 10.19], [11.06, 9.4, 4.08], [7.44, 6.63, 9.92], [12.21, 0.6, 10.26], [5.19, 4.74, 8.94], [2.53, 7.65, 0.72], [9.88, 6.12, 11.47], [4.01, 10.85, 1.25], [0.85, 9.64, 1.85], [5.56, 2.59, 4.42], [6.55, 0.55, 2.38], [2.5, 5.48, 10.8], [11.68, 6.54, 5.36], [8.89, 12.05, 10.35], [1.06, 8.36, 7.07], [0.6, 2.69, 2.72], [1.13, 2.86, 11.91], [3.49, 1.65, 1.78], [10.51, 10.26, 0.24], [6.49, 9.85, 9.67], [11.96, 4.96, 10.12], [11.06, 7.23, 2.02], [5.72, 0.33, 11.36], [4.65, 7.51, 10.58], [5.79, 7.9, 1.38], [0.49, 11.2, 5.88]]}}, "density": {"method": "The volume that VASP's r²SCAN gave after the learned potential's quench.", "known_error": "Against 31 measured amorphous metals it was 3% high on average, and its root-mean-square error in a change was 9%.", "g_per_cm3": 14.4}, "resistivity": {"method": "Calculated by the Kubo–Greenwood formula, in r²SCAN without spin, by our plane-wave PAW DFT code, at 500 eV on a shifted 3×3×3 mesh. The formula's delta function is broadened to a half-width of 0.1 eV at 1/e of its height. The conductivity is averaged over the axes. The structure is VASP's relaxed one, with no thermal motion, so the temperature enters only by the Fermi function. Spin–orbit coupling, localisation beyond the cell, and a real sample's impurities, voids and surfaces are left out.", "known_error": "It narrowly missed our bar on 93 measured amorphous metals with under 40% of Mn, Fe and Co. It was about 10% low on average, and the root-mean-square error of the logarithm was 26% (32% among films), against 53% for one constant. By a split made afterwards, the 71 that are based on transition metals give 21% against 28%, with 83% of clearly different pairs in the right order, where our bar is 85%. All ten that measure over 300 µΩ cm came out at 0.4 to 0.7 of that. Only one of the 93 held nitrogen, and none was a boride or phosphide of an early transition metal.", "cautions": ["Some of these results are doubtful; see the notes after them."], "at_300_k_microohm_cm": 152.0, "at_other_broadenings_microohm_cm": {"0.05 eV": 150.0, "0.2 eV": 144.0, "0.4 eV": 141.0}, "notes_on_the_results": {"cautions": ["In this cell, the program found no broadening at which the conductivity is level at 300 K.", "Among the checked alloys that were calculated at 100 to 200 µΩ cm, one constant did as well as this method (22%), so a small difference from another such alloy may not be real."]}}, "density_of_states": {"method": "Our sums over the same levels, in r²SCAN without spin, by our plane-wave PAW DFT code, each broadened by exp(−x²/s²) with s = 0.15 eV, and counting both spins.", "known_error": "It wasn't checked against measurements. A measured Sommerfeld coefficient is larger than the bare one, by the electrons' coupling to vibrations and spins.", "at_the_fermi_level_per_ev_and_atom": 0.81}, "run_times": ["r²SCAN ground state and Kubo–Greenwood sums in our DFT code (100 atoms): 390 s on 16 vCPUs (AMD EPYC)."]}